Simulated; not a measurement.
{"formula": "Y3TaO7", "space_group": "C222_1", "property": "point defect", "of": {"defect": "interstitial H"}, "method": {"name": "HSE06 supercell at one k-point, with the atoms held where r²SCAN left them after a search in PBEsol, and corrected for its size", "program": "VASP 6.6.1, with our DFT code for the band gap and the permittivities, and pydefect 0.10.1 for the correction", "known_error": "Hydrogen's levels were 0.09 eV from measured ones on average in eight semiconductors, though in wide gaps it came out deep where a shallow state is also seen."}, "notes": ["Charges from +1 to −1 were calculated, in a supercell of 66 atoms whose images lie 9.8 Å apart. There, at one mean-value k-point, away from Γ, VASP relaxed eleven defect structures with PBEsol, and then, with r²SCAN, the best at each charge that the defect held. A relaxation stops, often at its first step in the second functional, once it is predicted to gain under 4 meV more in the first or 8 meV in the second, and that gain is counted. One that runs out of steps may have up to 50 meV left. The size correction (after Kumagai and Oba) uses a static permittivity of 22 to 24 by axis.", "Only its likeliest places were calculated, so a lower one may have been missed. Only the nearest neighbours are listed, so longer bonds may be left out.", "In such a compound of Ta, HSE06's gap may be too wide as well as too narrow, and the levels' depths err with it.", "The remaining notes are on the crystal's structure and ground state.", "In a wide-gap oxide of Ti, V, Nb, Ta, Mo or W, the gap in r²SCAN is typically 0 to 15% below the measured edge of absorption, by our tests."], "caution": "Some of these results are doubtful; see the notes after them.", "structure": {"cell": {"a": 7.505, "b": 10.491, "c": 7.432}, "sites": [["Y", "4a", -0.0324, 0, 0], ["Y", "8c", 0.2328, 0.2675, 0.2579], ["Ta", "4a", 0.4982, 0, 0], ["O", "4b", 0, 0.1396, 0.25], ["O", "4b", 0, 0.433, 0.25], ["O", "4b", 0, 0.8712, 0.25], ["O", "8c", 0.1804, 0.3717, 0.5425], ["O", "8c", 0.2046, 0.3772, 0.9755]], "relaxed_in": "r²SCAN", "starting_structure": "a measured one from the Crystallography Open Database"}, "values": {"host_band_gap_eV": 5.15, "stable_charges": [1, -1], "transition_levels": [{"charges": "+1/-1", "above_valence_band_eV": 3.32, "below_conduction_band_eV": 1.83}]}, "ground_state": {"method": "r²SCAN", "program": "our DFT code", "energy_above_hull_meV_per_atom": 0, "magnetic_order": "none"}, "notes_on_the_results": {"notes": ["VASP then ran HSE06 on four of the defect's structures and on the perfect cell, with the atoms held. Those are the states that were stable in r²SCAN or might become so, and the hybrid hasn't tested any other charge. The valence-band top is the perfect cell's highest level, moved by r²SCAN's step from its k-point to the true top, and the gap of 5.1 eV is HSE06's by our DFT code. These values leave out spin–orbit coupling, which narrows the ground state's gap by 0.07 eV.", "As the Fermi level rises through the gap, the defect's charge goes from +1 to −1. (+1/−1) lies 3.32 eV above the valence-band top and 1.83 eV below the conduction-band bottom. It takes more than one electron at once (negative U), and there the charge 0 lies 1.08 eV higher.", "Counting from the valence-band top, the study from r²SCAN's energies, in the same gap, has (+1/−1) at 3.20 eV.", "At a charge of +1, it has 1 O at 0.99 Å. At a charge of −1, it has 2 Ta at 1.97 Å, 5 O at 2.16 to 2.34 Å and 1 Y at 2.59 Å.", "Another form of this crystal is 1 meV per atom lower, so this one may be unstable to a distortion that this supercell can't hold."]}, "run_times": {"this_property": ["Our DFT code, r²SCAN single point (22 atoms, 36 k-points): 15 s on 4 vCPUs (AMD EPYC).", "Our DFT code, HSE06 single point with band energies (22 atoms, 3×3×3 k-mesh, bands at 4 k-points): 82 s on 16 vCPUs (AMD EPYC).", "Our DFT code, r²SCAN single point with band energies (22 atoms, 64 k-points, bands at 4 k-points): 20 s on 4 vCPUs (AMD EPYC).", "Our DFT code, r²SCAN DFPT Γ-point phonons, permittivity and Born charges with their ground state (22 atoms, 36 k-points, further k-points of its own for the field's response): 81 s on 16 vCPUs (AMD EPYC).", "pydefect, finite-size charge corrections, 21 runs: 2 to 4 s each on 4 vCPUs, summing to 55 s.", "Its runs, timed or not, include those on the perfect crystal, and the semilocal search for the defect's structures."]}}